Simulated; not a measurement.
{"formula": "Mg11Cu4In9", "space_group": "Cmmm", "property": "core-level shift in X-ray photoemission", "of": {"line": "In 3d", "reference": "indium, in space group 139"}, "method": {"name": "r²SCAN without spin–orbit coupling, with a core electron lifted to the Fermi level on one atom in a supercell of 72 atoms, and the valence electrons relaxed (ΔSCF). Our own script subtracts the reference crystal's result", "program": "VASP 6.6.1", "known_error": "In our tests on 43 lines of metals it missed the measured shifts by 0.3 eV on average, and Pd's and Pt's in intermetallics were about 0.6 too high."}, "notes": ["The sites of In are numbered as the structure lists them, and a value without a site is the mean over its atoms.", "A positive shift is a higher binding energy than the reference's. The initial-state part is from the level's depth in the ground state, and the screening part is positive where the hole is screened less well than in the reference. Satellites, vibrations and surfaces are left out.", "The level's depth is from the crystal's own cell, and the screening part from two runs of the supercell with the same settings, with the hole and without. There the hole's atom is a species of its own, and the others may have softer PAW files.", "The reference was calculated at its measured structure."], "structure": {"cell": {"a": 13.485, "b": 20.123, "c": 3.604}, "sites": [["Mg", "2a", 0, 0, 0], ["Mg", "4g", 0.3132, 0, 0], ["Mg", "4i", 0, 0.158, 0], ["Mg", "4i", 0, 0.3745, 0], ["Mg", "8p", 0.2458, 0.1705, 0], ["Cu", "8q", 0.1488, 0.4001, 0.5], ["In", "2c", 0.5, 0, 0.5], ["In", "8q", 0.1102, 0.262, 0.5], ["In", "8q", 0.1469, 0.0746, 0.5]], "relaxed_in": "r²SCAN", "starting_structure": "a calculated one from the Alexandria database"}, "values": {"binding_energy_from_the_fermi_level_eV": 443.79, "binding_energy_shift_eV": -0.11, "initial_state_part_eV": -0.02, "screening_part_eV": -0.08, "binding_energy_from_the_fermi_level_by_site_eV": {"In1": 443.78, "In2": 443.8, "In3": 443.79}, "binding_energy_shift_by_site_eV": {"In1": -0.12, "In2": -0.1, "In3": -0.11}, "initial_state_part_by_site_eV": {"In1": -0.05, "In2": -0.02, "In3": -0.03}, "screening_part_by_site_eV": {"In1": -0.08, "In2": -0.08, "In3": -0.09}, "counted_from": "the Fermi level", "reference_counted_from": "the Fermi level"}, "ground_state": {"method": "r²SCAN", "program": "our DFT code", "energy_above_hull_meV_per_atom": 25, "magnetic_order": "none"}, "run_times": {"this_property": ["VASP, r²SCAN ground state with its core levels, 2 runs: 42 s (1 atom, 20×20×20 k-mesh) and 10 min (24 atoms, 192 k-points) on 16 vCPUs (AMD EPYC).", "VASP, r²SCAN ΔSCF core-level binding energy from a ground state and a core-hole run, 4 runs: from 4.8 min (27 atoms, 75 k-points) to 14 min (72 atoms, 3×3×3 k-mesh) on 16 vCPUs (AMD EPYC), summing to 33 min.", "Together these used 12 vCPU-hours.", "Its runs, timed or not, include those on its reference."]}}